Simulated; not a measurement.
{"formula": "Cs2KRhF6", "space_group": "Fm-3m", "property": "Seebeck coefficient against doping and temperature", "of": {"carriers": "electrons"}, "method": {"name": "Boltzmann equation at a constant relaxation time, on HSE06's bands with spin–orbit coupling, as our own script fitted them to its levels and r²SCAN's", "program": "The DFT code and BoltzTraP2 26.3.1", "known_error": "In our only tests with gaps over 1 eV in r²SCAN, on three oxides and TiCoSb, whose gaps reach 2.2 eV, it fell short of all 14 measured coefficients, typically by a third."}, "notes": ["BoltzTraP2 interpolated the bands from 29 k-points that symmetry leaves distinct, and misses further points near the edges by about 1 meV.", "Each mass is that of one parabolic band with as many electrons and the same conductivity or Seebeck coefficient.", "While one sign of carrier conducts, the coefficient depends on how the relaxation time changes with energy, and not on its length. The second set of values has scattering in proportion to the density of states, which in doped crystals missed measurements by more, nearly always falling short, and sometimes had the wrong sign.", "Doping only moves the Fermi level in the static crystal's bands, which is crude at 10²¹ per cm³. Phonon drag and polarons are left out, and whether the crystal can be so doped or so heated isn't calculated.", "The remaining notes are on the crystal's structure and ground state.", "In our tests on compounds of Rh, Ir, Pd, Pt or Au with oxygen or a halogen, the gap in r²SCAN was typically 30 to 50% narrower than HSE06's, which may itself be too wide."], "caution": "Some of these results are doubtful; see the notes after them.", "values": {"net_doping_per_cm3": [1e+18, 1e+19, 1e+20, 1e+21], "seebeck_coefficient_microvolt_per_K": {"300 K": [-712, -514, -317, -130], "600 K": [-777, -578, -380, -183], "900 K": [-806, -607, -409, -209]}, "seebeck_coefficient_with_scattering_by_density_of_states_microvolt_per_K": {"300 K": [-652, -454, -260, -94], "600 K": [-736, -538, -340, -145], "900 K": [-774, -575, -377, -178]}, "conductivity_over_relaxation_time_1e18_per_ohm_m_s": {"300 K": [0.0092, 0.092, 0.91, 7.8], "600 K": [0.0057, 0.057, 0.57, 5.0], "900 K": [0.0037, 0.037, 0.37, 3.3]}, "fermi_level_above_the_conduction_band_bottom_eV": {"300 K": [-0.15, -0.09, -0.03, 0.04], "600 K": [-0.37, -0.25, -0.13, 0.0], "900 K": [-0.61, -0.43, -0.25, -0.07]}, "conductivity_mass_in_electron_masses": {"300 K": [3.1, 3.1, 3.1, 3.6], "600 K": [4.9, 4.9, 5.0, 5.6], "900 K": [7.6, 7.6, 7.6, 8.4]}, "seebeck_mass_in_electron_masses": {"300 K": [5.4, 5.4, 5.4, 5.0], "600 K": [4.5, 4.5, 4.5, 4.1], "900 K": [3.7, 3.7, 3.7, 3.5]}, "highest_power_factor_over_relaxation_time_1e10_W_per_m_K2_s": {"300 K": 15, "600 K": 17, "900 K": 15}, "doping_at_that_power_factor_per_cm3": {"300 K": 6e+20, "600 K": 9e+20, "900 K": 1e+21}, "seebeck_coefficient_at_that_power_factor_microvolt_per_K": {"300 K": -176, "600 K": -192, "900 K": -209}, "gap_of_these_bands_eV": 4.53}, "structure": {"cell": {"a": 9.062}, "sites": [["Cs", "8c", 0.25, 0.25, 0.25], ["K", "4a", 0, 0, 0], ["Rh", "4b", 0.5, 0.5, 0.5], ["F", "24e", 0.2804, 0, 0]], "relaxed_in": "r²SCAN", "starting_structure": "a calculated one from the Materials Project"}, "ground_state": {"method": "r²SCAN", "program": "dft", "energy_above_hull_meV_per_atom": 0, "magnetic_order": "none"}, "notes_on_the_results": {"notes": ["The bands are r²SCAN's, corrected by a fit to HSE06's own levels at 29 k-points. Near the edges the fit misses a point that is left out of it by about 1 meV, on average.", "The bands have a gap of 4.53 eV, against a gap of 2.65 eV in r²SCAN with spin–orbit coupling.", "Within 0.3 eV of their bottom, the conduction bands have minima at X (3 valleys), at Γ (one valley, shared by 2 bands, 0.16 eV higher) and at X (3 valleys, 0.18 eV higher). Valleys with a barrier of under 15 meV between them count as one.", "The highest power factor is sought among the dopings of 10¹⁷ to 10²¹ per cm³ that give the coefficient the carriers' own sign, and leave the Fermi level within 0.5 eV of the gap. At 900 K it is still rising at one of those limits."]}, "run_times": {"this_property": ["r²SCAN+SOC single point with band energies, 2 runs (10 atoms, 4×4×4 k-mesh): 7 s (bands at 16 k-points) and 10 s (bands at 37 k-points) on 16 vCPUs (AMD EPYC).", "r²SCAN+SOC single point with band energies (10 atoms, 4×4×4 k-mesh, bands at 4 k-points): 14 s on 4 vCPUs (AMD EPYC).", "Gaussian-process model of a hybrid's correction to the bands, 3 runs: 2 s each on 4 vCPUs (AMD EPYC), summing to 6 s.", "HSE06+SOC single point with band energies, 2 runs (10 atoms, 3×3×3 k-mesh, light settings): 34 s (bands at 5 k-points) and 54 s (bands at 20 k-points) on 16 vCPUs (AMD EPYC).", "BoltzTraP2, band interpolation and Boltzmann transport (10 atoms, 5 bands, 29 irreducible k-points): 5 s on 4 vCPUs (AMD EPYC).", "BoltzTraP2, band interpolation and search for valleys (10 atoms, 5 bands, 29 irreducible k-points): 2 s on 4 vCPUs (AMD EPYC).", "Together these used 30 vCPU-minutes."]}}